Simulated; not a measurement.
{"formula": "Cs2Dy2HfS6", "space_group": "C2/m", "property": "relaxed structure and formation energy", "method": {"name": "r²SCAN+rVV10", "program": "our DFT code"}, "notes": ["A learned potential took the relaxation's first steps, and DFT finished it. No distortion of lower symmetry was looked for, except any that an order of spins or orbitals brings, so the crystal may be unstable against one.", "The values with spin–orbit coupling rest on a further run, with no atom moved. All the others leave it out.", "The hull is built from a list of measured and predicted phases of these elements, in the same method. Most of those were relaxed by a learned potential and then loosely by DFT, which in a few left the potential's cell as it was.", "A label such as S1 counts that element's sites, in the structure's order.", "The formation energy is relative to bcc Cs, hcp Dy (taken without spin, though weak 5d moments would lower that metal by about 20 meV per atom in r²SCAN with 4f frozen), hcp Hf and orthorhombic S₈.", "Our list of phases has no other structure of this formula, so none was compared.", "Dy is calculated as trivalent, with its 4f electrons held in the core, so their moment and levels are left out. Its PAW file is pslibrary's, regenerated with an added f projector that was set by agreement with VASP.", "Holding 4f in the core leaves false steps in formation energy from one lanthanide to the next. The energy above the hull mostly cancels these steps. A frozen 4f shell overstates the lanthanides' contraction. In our r²SCAN tests against measured cells, insulators' volumes were typically 2% too large with Pr or Nd and 1 to 2% too small with Dy to Tm, against 0.5% too large with Y, La or Lu.", "The gap in r²SCAN+rVV10 is usually too narrow, but the 4f levels that are left out, above all Pr's and Tb's, can really lie inside a wide gap, and make the real one narrower still.", "Its values with spin–orbit coupling are our DFT code's without it, plus the changes that VASP finds in r²SCAN, since our DFT code can't add it with our PAW files that hold 4f electrons in the core."], "structure": {"cell": {"a": 6.772, "b": 11.67, "c": 8.485, "beta": 106.02}, "sites": [["Cs", "4g", 0, 0.1698, 0], ["Dy", "4h", 0, 0.3333, 0.5], ["Hf", "2c", 0, 0, 0.5], ["S", "4i", 0.2533, 0, 0.3234], ["S", "8j", 0.2196, 0.1572, 0.6779]], "relaxed_in": "r²SCAN+rVV10", "before_relaxation": {"source": "a calculated one from the Alexandria database", "space_group": "C2/m", "cell": {"a": 6.839, "b": 11.774, "c": 8.578, "beta": 105.93}, "sites": [["Cs", "4g", 0, 0.1694, 0], ["Dy", "4h", 0, 0.3332, 0.5], ["Hf", "2c", 0, 0, 0.5], ["S", "4i", 0.253, 0, 0.3252], ["S", "8j", 0.2181, 0.1571, 0.6759]]}}, "values": {"formation_energy_eV_per_atom": -2.102, "energy_above_hull_meV_per_atom": 0, "band_gap_eV": 2.32, "gap_is_direct": false, "least_direct_gap_eV": 2.61, "density_g_per_cm3": 4.96, "volume_Å3_per_atom": 29.3, "magnetic_order_without_4f_moments": "none", "formation_energy_with_spin_orbit_eV_per_atom": -2.095, "band_gap_with_spin_orbit_eV": 2.26, "least_direct_gap_with_spin_orbit_eV": 2.59, "dimensions_of_bonding": 3, "is_polar": false, "nearest_neighbours_Å": {"Hf–S": 2.57, "Dy–S": 2.73, "Cs–S": 3.44}, "neighbours": {"Cs": "6 S (2 at 3.44, 2 at 3.46 and 2 at 3.51 Å)", "Dy": "6 S at 2.73 Å [DyS₆ octahedron, angles 82 to 95°]", "Hf": "6 S at 2.57 Å [HfS₆ octahedron]", "S1": "1 Hf at 2.57 Å, 2 Dy at 2.73 Å and 2 Cs at 3.44 Å", "S2": "1 Hf at 2.57 Å, 2 Dy at 2.73 Å and 2 Cs at 3.46 and 3.51 Å"}, "shortest_distances_of_other_pairs_Å": {"Cs–Cs": 3.87, "Dy–Hf": 3.89, "Dy–Dy": 3.89}, "lowest_mixture_of_other_formulas": [{"formula": "CsDyS2", "space_group": "P6_3/mmc", "share_of_atoms": 0.364, "formation_energy_eV_per_atom": -2.181, "structure_is_from": "the Materials Project"}, {"formula": "Dy2HfS5", "space_group": "Pnma", "share_of_atoms": 0.364, "formation_energy_eV_per_atom": -2.219, "structure_is_from": "the Materials Project"}, {"formula": "Cs2HfS3", "space_group": "Cmcm", "share_of_atoms": 0.273, "formation_energy_eV_per_atom": -1.783, "structure_is_by_analogy": true}], "energy_above_that_mixture_meV_per_atom": -15}, "notes_on_the_results": {"notes": ["Through its 6 S, Dy shares edges with 3 Dy and 3 Hf. Through its 6 S, Hf shares edges with 6 Dy. That count leaves out Cs.", "No moments survive from a start with parallel spins.", "The band gap is indirect, from Γ to the zone-boundary point k = (0, 1, 0). The least direct gap lies at the zone-boundary point k = (0, 1, 0). Here k is in the reciprocal axes of the conventional cell.", "In VASP's r²SCAN, the gap with spin–orbit coupling is 2.31 eV, against 2.38 eV without it."], "on_the_method": {"known_error": "On compounds with a large volume per atom in our tests, it missed measured formation enthalpies by 0.06 eV per atom and volumes by 1.7% on average. Its competing phases and elements may have used any of our builds. Put on one zero, their energies agreed within 0.13 meV per atom in nine of ten, but about one magnetic run in fifty ended in another state."}}, "run_times": {"relaxation_and_ground_state": ["The learned potential PET-OMat, first guess at the structure, which DFT may not use (11 atoms): 6 s on 4 vCPUs (AMD EPYC).", "Our DFT code, r²SCAN+rVV10 single point (11 atoms, 30 k-points, spin-polarised): 44 s on 4 vCPUs (Intel Xeon).", "Our DFT code, r²SCAN+rVV10 single point (11 atoms, 135 k-points): 15 s on 16 vCPUs (Intel Xeon).", "Our DFT code, r²SCAN+rVV10 relaxation (11 atoms, 30 k-points, 4 steps): 9 s on 16 vCPUs (Intel Xeon).", "Our DFT code, r²SCAN+rVV10 single point with band energies (11 atoms, 30 k-points, bands at 77 k-points): 11 s on 16 vCPUs (Intel Xeon).", "Our DFT code, r²SCAN+rVV10 single point with band energies (11 atoms, 30 k-points, bands at 10 k-points): 16 s on 4 vCPUs (Intel Xeon)."]}}